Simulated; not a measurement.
{"formula": "LaNiGa", "space_group": "Pnma", "property": "relaxed structure and formation energy", "method": {"name": "r²SCAN", "program": "dft", "known_error": "On alloys and other crystals with few anions or none in our tests, it missed measured formation enthalpies by 0.05 eV per atom and volumes by 1.5% on average. Its competing phases and elements may have used any of our builds. Put on one zero, their energies agreed within 0.13 meV per atom in nine of ten, but about one magnetic run in fifty ended in another state."}, "notes": ["A learned potential took the relaxation's first steps, and DFT finished it. No distortion of lower symmetry was looked for, except any that an order of spins or orbitals brings, so the crystal may be unstable against one.", "The hull is built from a list of measured and predicted phases of these elements, in the same method. Most of those were relaxed by a learned potential and then loosely by DFT, which in a few left the potential's cell as it was.", "In our tests the cohesive energies of 22 transition metals missed by 0.4 eV per atom on average, and a compound carries its elements' errors in proportion.", "The states at the Fermi level are averaged over about 0.1 eV.", "The formation energy is relative to double hcp La, ferromagnetic fcc Ni and α-Ga."], "caution": "Some of these results are doubtful; see the notes after them.", "values": {"formation_energy_eV_per_atom": -0.574, "energy_above_hull_meV_per_atom": 41, "cohesive_energy_eV_per_atom": 4.38, "band_gap_eV": 0.0, "states_at_fermi_level_per_eV_per_atom": 0.62, "unenhanced_sommerfeld_coefficient_mJ_per_K2_per_mol_of_atoms": 1.46, "density_g_per_cm3": 7.56, "volume_Å3_per_atom": 19.58, "magnetic_order": "none", "dimensions_of_bonding": 3, "is_polar": false, "nearest_neighbours_Å": {"Ni–Ga": 2.46, "La–Ni": 2.94}, "neighbours": {"La": "4 Ni (1 at 2.94, 2 at 2.96 and 1 at 3.06 Å), 6 Ga at 3.11 to 3.31 Å and 4 La (2 at 3.37 and 2 at 3.89 Å) [2 more Ni at 3.77 Å]", "Ni": "4 Ga (1 at 2.46, 1 at 2.47 and 2 at 2.65 Å) and 4 La (1 at 2.94, 2 at 2.96 and 1 at 3.06 Å)", "Ga": "4 Ni (1 at 2.46, 1 at 2.47 and 2 at 2.65 Å) and 6 La at 3.11 to 3.31 Å"}, "shortest_distances_of_other_pairs_Å": {"Ni–Ni": 3.41, "Ga–Ga": 3.83}, "lowest_mixture_of_other_formulas": [{"formula": "LaNi2Ga", "space_group": "Pmma", "share_of_atoms": 0.444, "formation_energy_eV_per_atom": -0.507, "structure_is_by_analogy": true}, {"formula": "La3Ni2Ga2", "space_group": "Pbcm", "share_of_atoms": 0.389, "formation_energy_eV_per_atom": -0.533, "structure_is_from": "the Materials Project"}, {"formula": "LaGa2", "space_group": "P6/mmm", "share_of_atoms": 0.167, "formation_energy_eV_per_atom": -0.819, "structure_is_from": "the Materials Project"}], "energy_above_that_mixture_meV_per_atom": -5}, "measured": ["Measured on LaGaNi (P21/c): volume 20.64 Å³/atom (diffraction)."], "structure": {"cell": {"a": 7.529, "b": 4.624, "c": 6.749}, "sites": [["La", "4c", 0.0352, 0.25, 0.1768], ["Ni", "4c", 0.3502, 0.25, 0.9192], ["Ga", "4c", 0.1778, 0.25, 0.6096]], "relaxed_in": "r²SCAN", "before_relaxation": {"source": "a guess, made by putting other elements into a known structure and scaling its cell", "space_group": "Pnma", "cell": {"a": 7.064, "b": 4.418, "c": 7.547}, "sites": [["La", "4c", 0.0257, 0.25, 0.1943], ["Ni", "4c", 0.2853, 0.25, 0.8996], ["Ga", "4c", 0.1628, 0.25, 0.5751]]}}, "notes_on_the_results": {"notes": ["The crystal's relaxation moved far from the starting structure.", "The crystal lies 41 meV per atom above another structure of this formula, one from the Materials Project in space group P2_1/c. That structure has a formation energy of −0.615 eV per atom and 20.7 Å³ per atom, and is listed with 12 atoms in its primitive cell. On its own mesh of k-points, that structure's gap is zero in r²SCAN.", "No lower state came from starting with parallel or opposed spins."]}, "run_times": {"relaxation_and_ground_state": ["The learned potential PET-OMat, first guess at the structure, which DFT may not use (12 atoms): 9 s on 4 vCPUs (AMD EPYC).", "r²SCAN single point, 8 runs (12 atoms): from 14 s (144 k-points, light settings) to 69 s (144 k-points, spin-polarised, light settings) on 4 vCPUs (Intel Xeon), summing to 5.3 min.", "r²SCAN single point, 4 runs: from 14 s (12 atoms, 400 k-points) to 26 s (24 atoms, 72 k-points, spin-polarised, light settings) on 16 vCPUs (Intel Xeon), summing to 83 s.", "r²SCAN relaxation, 2 runs (12 atoms, 168 k-points): 11 s (2 steps) and 34 s (11 steps) on 16 vCPUs.", "r²SCAN single point with band energies (12 atoms, 180 k-points, bands at 176 k-points): 27 s on 16 vCPUs (Intel Xeon).", "Together these used 63 vCPU-minutes."]}}